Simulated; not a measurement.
{"material": "Pb(111) on HfGeO₄(112) (scheelite structure)", "family": "metal films on oxides and halides", "design": {"metal": "Pb(111)", "substrate": "HfGeO4(112)"}, "interface": "Pb(111) on HfGeO₄(112) (scheelite structure)", "metal_structure": "fcc", "model": "A clean film on a clean face, at 0 K. It is strained to a common cell with at least six of its atoms to a layer, and never to a smaller one or a multiple of that, even where the two lattices match, so it usually meets the face at many different sites. The work of adhesion is the work to part them, or twice the metal's surface energy if that is less. The contact angle follows from it by the Young–Dupré equation.", "method": "r²SCAN+rVV10 with PAW at 450 eV, in the DFT code. The learned potential PET-MAD searched for the face's reconstruction and the film's placing, and DFT relaxed the lowest that it found, with the ceramic's lower half held and the film's outer layers rigid. There is no dipole correction. Each material's crystal and surface energy, and an insulator's band edges, were calculated once beforehand, and aren't among this design's timed runs.", "check_against_measurements": {"summary": "The work of adhesion was compared with published wetting, mostly read at second hand (Harding 1970, Ogino 1973, Li 1992, Gladkikh 2015, and others). Nearly all is of liquid drops, whose works were divided by 0.78, the median ratio of the liquids' measured tensions to the calculated surface energies. On 46 pairs, changes were 0.73 J/m² off, against 0.84 for predicting none, but changes of substrate alone were no better than predicting none, and Fe, Co and Ni on silica came out about 1 J/m² too low. So the least change is supported only for a change of metal. A single contact angle, fitted to all pairs, does better, at 0.60. Pairs that reacted in the laboratory were left out, though some are allowed here, such as Ti on MgO. The angle was not scored, and the height and the barrier are unchecked. Three pairs that were found later, on Y₂O₃ and BaTiO₃, were missed by 0.4 to 0.6 J/m², and leave those figures nearly as they are. Only 16 of the listed crystals were compared, so the rest are unchecked, as are films of Sb, Bi and compounds.", "properties": {"work of adhesion": {"bar": "missed, with an error in a change of 0.73 J/m² where at most 0.45 was allowed, and 73% of signs right where 80% were needed", "least_change_taken_as_resolved": "0.8 J/m²"}}, "failed": {"a work of adhesion's change between two substrates": "an error in a change of 0.68 J/m², against a bar of 0.45 and 0.60 for predicting no change"}}, "known_limit": "The work to part is the strained film's, while the metal's surface energy is the unstrained one. The contact angle, the cap on the work of adhesion and any interface energy therefore mix the two, and may be biased where the strain changes the film's area by over 5%, as it does in this cell. The size of that bias wasn't calculated.", "work_of_adhesion_J_per_m2": 0.93, "work_to_part_J_per_m2": 1.07, "work_to_part_before_sides_relax_J_per_m2": 1.84, "work_to_part_by_PET_MAD_J_per_m2": 0.73, "given_back_as_sides_relax_J_per_m2": {"film": 0.22, "ceramic": 0.56}, "contact_angle_degrees": 0, "metal_surface_energy_J_per_m2": 0.47, "ceramic_surface_energy_mean_of_both_faces_J_per_m2": 1.83, "first_layer_above_highest_ceramic_atom_angstrom": 2.17, "first_layer_to_nearest_ceramic_atom": {"Pb–O": {"least_angstrom": 2.24, "mean_angstrom": 2.93, "film_atoms": 13, "film_atoms_near_the_least": 5, "near_means_within_angstrom": 0.35}, "Pb–Ge": {"least_angstrom": 2.76, "mean_angstrom": 3.76, "film_atoms": 13, "film_atoms_near_the_least": 3, "near_means_within_angstrom": 0.35}, "Pb–Hf": {"least_angstrom": 3.67, "mean_angstrom": 4.06, "film_atoms": 13, "film_atoms_near_the_least": 8, "near_means_within_angstrom": 0.35}}, "in_the_top_angstrom_of_a_cell_of_the_bare_face": "5 O", "area_angstrom2": 128.7, "film_principal_strains": [0.0016, -0.0699], "angle_as_laid_between_film_shortest_in_plane_bond_and_face_shortest_repeat_degrees": 8.9, "k_mesh": [3, 2, 1], "electron_barrier_with_HSE06_edges_eV": 3.0, "ceramic_HSE06_gap_on_its_mesh_eV": 6.27, "barrier_range_over_the_middle_atoms_eV": 0.83, "barrier_definition": "The bulk's HSE06 conduction edge, lined up on the electrostatic potential at the slab's middle atoms, less the slab's r²SCAN+rVV10 Fermi level. The range is the span of those atoms' line-ups. That span is between single sites of a thin, relaxed slab, and isn't the mean's error. In 173 test designs the innermost atoms alone moved the mean by at most about 0.25 eV.", "bulk_HSE06_and_r2SCAN_edges_seconds_on_16_CPUs": 67, "crystals": ["HfGeO₄ is indexed in I41/a, with a = 4.846 Å, c = 10.479 Å, as DFT relaxed it. It started from the Crystallography Open Database's entry 1001684, which PET-MAD relaxed first."], "structure_relaxed_by_PET_MAD": {"cell_angstrom": [[-6.853, 6.26, 0.0], [-6.853, -12.521, 0.0], [0.0, 0.0, 30.402]], "elements": ["O", "O", "O", "O", "O", "O", "O", "O", "O", "O", "O", "O", "Ge", "Ge", "Ge", "Ge", "Ge", "Ge", "Hf", "Hf", "Hf", "Hf", "Hf", "Hf", "O", "O", "O", "O", "O", "O", "O", "O", "O", "O", "O", "O", "O", "O", "O", "O", "O", "O", "O", "O", "O", "O", "O", "O", "Ge", "Ge", "Ge", "Hf", "Hf", "Hf", "Hf", "Hf", "Hf", "Ge", "Ge", "Ge", "O", "O", "O", "O", "O", "O", "O", "O", "O", "O", "O", "O", "O", "O", "O", "O", "O", "O", "O", "O", "O", "O", "O", "O", "Ge", "Ge", "Ge", "Hf", "Hf", "Hf", "Ge", "Ge", "Ge", "Hf", "Hf", "Hf", "O", "O", "O", "O", "O", "O", "O", "O", "O", "O", "O", "O", "Pb", "Pb", "Pb", "Pb", "Pb", "Pb", "Pb", "Pb", "Pb", "Pb", "Pb", "Pb", "Pb", "Pb", "Pb", "Pb", "Pb", "Pb", "Pb", "Pb", "Pb", "Pb", "Pb", "Pb", "Pb", "Pb", "Pb", "Pb", "Pb", "Pb", "Pb", "Pb", "Pb", "Pb", "Pb", "Pb", "Pb", "Pb", "Pb", "Pb", "Pb", "Pb", "Pb", "Pb", "Pb", "Pb", "Pb", "Pb", "Pb", "Pb", "Pb", "Pb"], "positions_angstrom": [[-11.33, -5.228, 5.5], [-4.477, 1.032, 5.5], [-4.477, -5.228, 5.5], [-8.495, -5.016, 5.956], [-1.642, 1.244, 5.956], [-8.495, 1.244, 5.956], [-6.986, -0.985, 5.787], [-6.986, -7.245, 5.787], [-6.986, 5.276, 5.787], [-10.04, -1.47, 6.148], [-10.04, -7.73, 6.148], [-3.188, -1.47, 6.148], [-8.503, -0.558, 6.524], [-8.503, -6.818, 6.524], [-1.65, -0.558, 6.524], [-7.024, -3.904, 6.681], [-7.024, -10.164, 6.681], [-7.024, 2.356, 6.681], [-5.12, -6.795, 6.543], [-11.973, -6.795, 6.543], [-5.12, -0.535, 6.543], [-10.375, -3.851, 6.601], [-3.523, 2.41, 6.601], [-3.523, -3.851, 6.601], [-5.503, -9.225, 6.473], [-5.503, 3.296, 6.473], [-5.503, -2.965, 6.473], [-8.393, -3.063, 7.36], [-8.393, -9.323, 7.36], [-8.393, 3.198, 7.36], [-6.332, -11.527, 7.523], [-6.332, 0.994, 7.523], [-6.332, -5.266, 7.523], [-10.524, -5.554, 7.761], [-3.671, 0.706, 7.761], [-3.671, -5.554, 7.761], [-8.248, -0.677, 8.318], [-8.248, -6.937, 8.318], [-1.395, -0.677, 8.318], [-5.445, -7.221, 8.663], [-12.298, -7.221, 8.663], [-5.445, -0.961, 8.663], [-10.545, -3.055, 8.645], [-3.692, 3.206, 8.645], [-3.692, -3.055, 8.645], [-6.65, -9.656, 9.286], [-6.65, 2.865, 9.286], [-6.65, -3.396, 9.286], [-5.14, -8.756, 9.482], [-5.14, 3.764, 9.482], [-5.14, -2.496, 9.482], [-8.566, -2.496, 9.482], [-8.566, -8.756, 9.482], [-1.713, -2.496, 9.482], [-6.853, -5.626, 9.482], [-6.853, -11.886, 9.482], [-6.853, 0.634, 9.482], [-10.279, -5.626, 9.482], [-3.426, 0.634, 9.482], [-3.426, -5.626, 9.482], [-8.771, -4.705, 9.661], [-1.914, 1.551, 9.66], [-8.766, 1.551, 9.667], [-11.77, -5.095, 10.292], [-4.918, 1.172, 10.278], [-4.908, -5.083, 10.278], [-9.939, -0.919, 10.276], [-9.944, -7.176, 10.272], [-3.09, -0.918, 10.271], [-7.16, -1.131, 10.68], [-7.153, -7.411, 10.659], [-7.159, 5.114, 10.663], [-4.793, -8.838, 11.192], [-4.816, 3.688, 11.205], [-4.814, -2.573, 11.197], [-8.943, -2.879, 11.543], [-8.989, -9.144, 11.522], [-2.114, -2.876, 11.535], [-7.044, -4.933, 11.636], [-7.064, -11.245, 11.676], [-7.044, 1.357, 11.684], [-10.077, -5.322, 12.317], [-3.239, 0.949, 12.302], [-3.217, -5.341, 12.318], [-8.523, -4.34, 12.565], [-8.504, -10.561, 12.564], [-8.544, 1.947, 12.58], [-10.216, -1.298, 12.32], [-10.188, -7.519, 12.316], [-3.373, -1.28, 12.312], [-6.809, -1.32, 12.429], [-6.824, -7.572, 12.421], [-6.847, 5.035, 12.416], [-11.978, -4.313, 12.292], [-5.111, 1.928, 12.263], [-5.114, -4.345, 12.268], [-5.33, -6.612, 12.799], [-12.188, -6.586, 12.851], [-5.33, -0.35, 12.814], [-8.33, -0.883, 13.273], [-8.355, -7.125, 13.206], [-1.525, -0.84, 13.242], [-6.546, -9.185, 13.103], [-6.501, 3.441, 13.188], [-6.482, -2.904, 13.165], [-10.762, -2.916, 13.504], [-3.929, 3.401, 13.588], [-3.887, -2.911, 13.515], [-13.698, -1.591, 16.092], [-17.48, 3.266, 15.729], [-14.529, 1.861, 15.237], [-15.975, -3.753, 15.202], [-13.029, -5.15, 16.257], [-16.779, -0.205, 16.278], [-15.596, -7.082, 15.896], [-19.173, -2.307, 15.27], [-18.488, -8.899, 15.562], [-15.213, -10.347, 15.37], [-18.736, -5.533, 16.128], [-17.858, -12.139, 16.224], [-21.651, -7.325, 15.772], [-14.806, -0.145, 18.978], [-11.646, -1.589, 19.016], [-15.341, 3.246, 18.878], [-17.439, -2.12, 18.929], [-14.277, -3.526, 18.898], [-17.969, 1.278, 19.043], [-16.9, -5.469, 18.978], [-13.754, -6.96, 18.975], [-19.577, -7.352, 18.963], [-16.45, -8.803, 18.844], [-20.095, -4.012, 18.832], [-19.05, -10.73, 18.997], [-15.878, -12.175, 18.977], [-15.861, 1.164, 22.042], [-12.698, -0.28, 22.042], [-9.535, -1.725, 22.042], [-18.496, -0.762, 22.042], [-15.333, -2.207, 22.042], [-12.171, -3.651, 22.042], [-17.969, -4.133, 22.042], [-14.806, -5.578, 22.042], [-20.605, -6.059, 22.042], [-17.442, -7.504, 22.042], [-14.279, -8.948, 22.042], [-20.078, -9.43, 22.042], [-16.915, -10.875, 22.042], [-13.401, -2.046, 24.902], [-17.091, 2.769, 24.902], [-13.928, 1.325, 24.902], [-16.036, -3.972, 24.902], [-12.874, -5.417, 24.902], [-16.564, -0.602, 24.902], [-15.509, -7.343, 24.902], [-19.199, -2.528, 24.902], [-18.145, -9.27, 24.902], [-14.982, -10.714, 24.902], [-18.672, -5.899, 24.902], [-17.618, -12.64, 24.902], [-21.308, -7.825, 24.902]]}, "structure_relaxed_by_DFT": {"cell_angstrom": [[-6.853, 6.26, 0.0], [-6.853, -12.521, 0.0], [0.0, 0.0, 30.402]], "elements": ["O", "O", "O", "O", "O", "O", "O", "O", "O", "O", "O", "O", "Ge", "Ge", "Ge", "Ge", "Ge", "Ge", "Hf", "Hf", "Hf", "Hf", "Hf", "Hf", "O", "O", "O", "O", "O", "O", "O", "O", "O", "O", "O", "O", "O", "O", "O", "O", "O", "O", "O", "O", "O", "O", "O", "O", "Ge", "Ge", "Ge", "Hf", "Hf", "Hf", "Hf", "Hf", "Hf", "Ge", "Ge", "Ge", "O", "O", "O", "O", "O", "O", "O", "O", "O", "O", "O", "O", "O", "O", "O", "O", "O", "O", "O", "O", "O", "O", "O", "O", "Ge", "Ge", "Ge", "Hf", "Hf", "Hf", "Ge", "Ge", "Ge", "Hf", "Hf", "Hf", "O", "O", "O", "O", "O", "O", "O", "O", "O", "O", "O", "O", "Pb", "Pb", "Pb", "Pb", "Pb", "Pb", "Pb", "Pb", "Pb", "Pb", "Pb", "Pb", "Pb", "Pb", "Pb", "Pb", "Pb", "Pb", "Pb", "Pb", "Pb", "Pb", "Pb", "Pb", "Pb", "Pb", "Pb", "Pb", "Pb", "Pb", "Pb", "Pb", "Pb", "Pb", "Pb", "Pb", "Pb", "Pb", "Pb", "Pb", "Pb", "Pb", "Pb", "Pb", "Pb", "Pb", "Pb", "Pb", "Pb", "Pb", "Pb", "Pb"], "positions_angstrom": [[-11.33, -5.228, 5.5], [-4.477, 1.032, 5.5], [-4.477, -5.228, 5.5], [-8.495, -5.016, 5.956], [-1.642, 1.244, 5.956], [-8.495, 1.244, 5.956], [-6.986, -0.985, 5.787], [-6.986, -7.245, 5.787], [-6.986, 5.276, 5.787], [-10.04, -1.47, 6.148], [-10.04, -7.73, 6.148], [-3.188, -1.47, 6.148], [-8.503, -0.558, 6.524], [-8.503, -6.818, 6.524], [-1.65, -0.558, 6.524], [-7.024, -3.904, 6.681], [-7.024, -10.164, 6.681], [-7.024, 2.356, 6.681], [-5.12, -6.795, 6.543], [-11.973, -6.795, 6.543], [-5.12, -0.535, 6.543], [-10.375, -3.851, 6.601], [-3.523, 2.41, 6.601], [-3.523, -3.851, 6.601], [-5.503, -9.225, 6.473], [-5.503, 3.296, 6.473], [-5.503, -2.965, 6.473], [-8.393, -3.063, 7.36], [-8.393, -9.323, 7.36], [-8.393, 3.198, 7.36], [-6.332, -11.527, 7.523], [-6.332, 0.994, 7.523], [-6.332, -5.266, 7.523], [-10.524, -5.554, 7.761], [-3.671, 0.706, 7.761], [-3.671, -5.554, 7.761], [-8.248, -0.677, 8.318], [-8.248, -6.937, 8.318], [-1.395, -0.677, 8.318], [-5.445, -7.221, 8.663], [-12.298, -7.221, 8.663], [-5.445, -0.961, 8.663], [-10.545, -3.055, 8.645], [-3.692, 3.206, 8.645], [-3.692, -3.055, 8.645], [-6.65, -9.656, 9.286], [-6.65, 2.865, 9.286], [-6.65, -3.396, 9.286], [-5.14, -8.756, 9.482], [-5.14, 3.764, 9.482], [-5.14, -2.496, 9.482], [-8.566, -2.496, 9.482], [-8.566, -8.756, 9.482], [-1.713, -2.496, 9.482], [-6.853, -5.626, 9.482], [-6.853, -11.886, 9.482], [-6.853, 0.634, 9.482], [-10.279, -5.626, 9.482], [-3.426, 0.634, 9.482], [-3.426, -5.626, 9.482], [-8.77, -4.705, 9.632], [-1.914, 1.553, 9.633], [-8.767, 1.552, 9.638], [-11.768, -5.083, 10.267], [-4.915, 1.182, 10.257], [-4.908, -5.073, 10.255], [-9.94, -0.919, 10.258], [-9.944, -7.176, 10.257], [-3.088, -0.917, 10.254], [-7.142, -1.132, 10.661], [-7.137, -7.409, 10.646], [-7.139, 5.116, 10.645], [-4.779, -8.84, 11.179], [-4.8, 3.686, 11.19], [-4.795, -2.573, 11.181], [-8.935, -2.873, 11.521], [-8.983, -9.133, 11.502], [-2.103, -2.87, 11.512], [-7.037, -4.924, 11.617], [-7.06, -11.226, 11.646], [-7.041, 1.357, 11.65], [-10.069, -5.31, 12.28], [-3.231, 0.963, 12.272], [-3.21, -5.328, 12.276], [-8.511, -4.326, 12.573], [-8.491, -10.552, 12.557], [-8.528, 1.953, 12.573], [-10.211, -1.282, 12.31], [-10.189, -7.509, 12.315], [-3.359, -1.263, 12.304], [-6.804, -1.305, 12.416], [-6.822, -7.561, 12.416], [-6.836, 5.031, 12.406], [-11.968, -4.31, 12.288], [-5.108, 1.935, 12.264], [-5.106, -4.332, 12.261], [-5.325, -6.606, 12.772], [-12.184, -6.573, 12.809], [-5.325, -0.332, 12.781], [-8.329, -0.867, 13.239], [-8.354, -7.11, 13.186], [-1.514, -0.821, 13.204], [-6.543, -9.174, 13.082], [-6.489, 3.439, 13.149], [-6.465, -2.884, 13.136], [-10.754, -2.911, 13.47], [-3.928, 3.412, 13.566], [-3.876, -2.896, 13.484], [-13.663, -1.744, 16.047], [-17.432, 3.204, 15.699], [-14.51, 1.823, 15.24], [-16.03, -3.798, 15.179], [-12.996, -5.179, 16.167], [-16.727, -0.277, 16.19], [-15.588, -7.123, 15.928], [-19.211, -2.353, 15.33], [-18.468, -8.937, 15.544], [-15.222, -10.35, 15.346], [-18.771, -5.584, 16.015], [-17.845, -12.186, 16.12], [-21.669, -7.342, 15.776], [-14.77, -0.276, 18.933], [-11.617, -1.697, 18.988], [-15.274, 3.136, 18.903], [-17.432, -2.175, 18.929], [-14.237, -3.649, 18.841], [-17.934, 1.16, 18.959], [-16.923, -5.54, 18.89], [-13.778, -7.021, 18.925], [-19.586, -7.432, 18.902], [-16.413, -8.877, 18.853], [-20.072, -4.086, 18.757], [-18.998, -10.824, 18.909], [-15.852, -12.296, 18.926], [-15.917, 1.198, 21.903], [-12.754, -0.247, 21.903], [-9.592, -1.692, 21.903], [-18.553, -0.728, 21.903], [-15.39, -2.173, 21.903], [-12.227, -3.618, 21.903], [-18.026, -4.099, 21.903], [-14.863, -5.544, 21.903], [-20.662, -6.026, 21.903], [-17.499, -7.47, 21.903], [-14.336, -8.915, 21.903], [-20.134, -9.397, 21.903], [-16.972, -10.841, 21.903], [-13.457, -2.013, 24.763], [-17.147, 2.803, 24.763], [-13.985, 1.358, 24.763], [-16.093, -3.939, 24.763], [-12.93, -5.384, 24.763], [-16.62, -0.568, 24.763], [-15.566, -7.31, 24.763], [-19.256, -2.494, 24.763], [-18.202, -9.236, 24.763], [-15.039, -10.681, 24.763], [-18.729, -5.865, 24.763], [-17.674, -12.607, 24.763], [-21.364, -7.791, 24.763]]}, "work_of_adhesion_is_capped": "The calculated work to part is larger than the metal's own work of cohesion, so the work of adhesion is the latter. The work to part is the interface's, and a margin of under about 0.1 J/m² doesn't settle which would break first.", "run_times": ["search of a film's placings with PET-MAD (160 atoms): 159 s on 16 vCPUs (AMD EPYC).", "r²SCAN+rVV10 relaxation of a slab, 5 runs (52 to 160 atoms): 109 to 1,182 s each on 16 vCPUs (AMD EPYC, Intel Xeon).", "r²SCAN+rVV10 levels of a slab (160 atoms): 143 s on 16 vCPUs (AMD EPYC)."]}